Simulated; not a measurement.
{"step": "(CH3)2NNH2* → CH3N(CH2)NH2* + H*", "covered_by": "(Cp)*, 4 in the cell, or 2.3 a nm²", "abbreviations": {"Cp": "cyclopentadienyl, C5H5"}, "face": "Mo(110)", "about": "Part of a network of reactions for the thermal atomic layer deposition of Mo on itself. The slab was cut from the crystal at rev-vdW-DF2's lattice (a = 3.149 Å), and is 6.7 Å thick, with its lowest 50% of atoms held. In rev-vdW-DF2's tests of this slab with Cl, CO and an adatom, a finer k-mesh than the energies' moved an energy of adsorption by up to 0.03 eV (1.5%), a wider cell (where the site was the same) by 0.02 eV (0.8%), and more held layers by 0.02 eV (0.9%), where the percentages are of those energies' mean size. ", "method": "Plane-wave PAW DFT in our DFT code. rev-vdW-DF2 made the structures and vibrations, from starts that learned potentials proposed, and r²SCAN+rVV10, optB88-vdW and RPBE are single points on those structures. optB88-vdW is close kin to rev-vdW-DF2, so their agreement shows little. RPBE has no dispersion, so it binds large fragments too weakly, to the slab and to each other. A star marks what is adsorbed. Energies are electronic, with no zero-point energy unless they say so. PET-MAD ran with D3 dispersion. The slab is Mo100, with its lowest 50 atoms held, in a cell of 1.75 nm² by 25 Å, with a dipole correction. Its k-mesh is 2×2 shifted for structures and 3×3 for energies, which are extrapolated from a Gaussian smearing of 0.2 eV. Each energy had a search for lower electronic states. rev-vdW-DF2's also tested for a magnet, and the other methods have spin only where it found one. In a bond or a structure the slab's atoms are marked (s) and the layer's (l), and z is from the slab's highest atom under the layer alone. Atoms count as bonded within 1.22 times the sum of their covalent radii plus 0.1 Å, and hollows of different stacking aren't told apart. Wavenumbers are with the slab held still, so by the reduced mass the stretch of a bond to one of its atoms is too low, by up to about half where that atom is much the lighter. The layer is held still too, so the stretch of a heavy atom's bond to one of its light atoms can be several times too low. The layer's copies are spectators, and whatever the equation names is added to them. Every structure has that same count, which stay whole on the slab but are arranged anew, and its energy is taken against the layer alone, as its own search arranged it, which needn't be the lowest way. What is added can squeeze the spectators into the rest of a small cell, which can cost more than on a wide face at this coverage. Only a metal atom that is added, bare or in a complex, may bond to spectators, and not if one of its ligands is their like. Any other bond to one counts as another species, and so as another step. Whether such a layer would form, or last at a process's temperature, isn't tested here. Each reactant and product is at its lowest found, in a cell of its own with the whole layer.", "the_layer_alone_in_rev-vdW-DF2": {"copies_by_their_bonds": {"C to 1 Mo; C to 2 Mo (×4)": 4}}, "search": "The learned potential PET-MAD began 18 scans and 40 guesses with the bonds half made, tried tops in 64 further arrangements of the spectators, and refined the lowest. DFT tried 3 of its lowest paths, and a lower one may exist. Moves between sites, of the spectators too, are taken to be faster than the step.", "known_errors": ["Against 15 barriers of small molecules on Ru, Rh, Ir and NiAl, derived from measurements (three are those of functionals that match molecular beams, one of them RPBE), the mean absolute error was 0.41 eV (46% of the mean size) in rev-vdW-DF2, 0.50 (55%) in r²SCAN+rVV10, 0.35 (39%) in optB88-vdW and 0.16 (18%) in RPBE. On average rev-vdW-DF2 put the 7 from the gas 0.56 eV (77%) too low, the 5 splittings on the surface 0.29 eV (31%) too low and the 3 recombinations 0.28 eV (22%) too high. In rev-vdW-DF2, 29 differences between them of over 0.2 eV (0.87 on average) were 58% off, and 86% had the right sign. So rev-vdW-DF2 missed our pass mark (0.2 eV and 25%, with differences under 50% off and 85% right in sign). RPBE met it. Trends between faces are barely tested. No measured case had a halogen, a precursor or a large ligand, or was on Mo or a silicide.", "That check is of clean faces. Among spectators only two values were checked, water's binding among O on Ru and CO's barrier to burning among O on Rh (with 0.44 of a layer, against the measured 0.5), and the mean absolute error was 0.18 eV (20% of the mean size) in rev-vdW-DF2, 0.33 (37%) in r²SCAN+rVV10, 0.18 (21%) in optB88-vdW and 0.27 (30%) in RPBE. These are too few for a pass.", "A lower arrangement may exist. A fragment that is no step's reactant has seldom had such a start.", "Of 161 random states and tops on covered faces, a search twice as long from another seed found one lower by over 0.1 eV for 29 (18%), by 1.12 eV at most, and only a higher one for 25. It found one for 1 of the 2 that had none.", "In 14 random cases with no spin in the narrower cells, VASP's r²SCAN+rVV10 gave the saddles' heights over their two ends within 0.008 eV of this program's on average (1.0% of their mean size), and 0.04 eV at worst."], "outcome": "The top is a saddle that was converged on DFT's forces, with a negative curvature along its mode. DFT relaxations from its two sides gave the structures before and after it. Those could stop at 0.05 eV/Å, so either may be a shelf and no true minimum.", "top_above_the_reactants_eV": {"covered": {"rev-vdW-DF2": 0.39, "r²SCAN+rVV10": 0.37, "optB88-vdW": 0.55, "RPBE": 0.69, "range": "0.32 eV, 64% of their mean size (0.18 eV without RPBE)"}, "clean": {"rev-vdW-DF2": 0.5, "r²SCAN+rVV10": 0.52, "optB88-vdW": 0.58, "RPBE": 0.63}}, "top_above_the_free_molecule_eV": {"covered": {"rev-vdW-DF2": -0.72, "r²SCAN+rVV10": -0.88, "optB88-vdW": -0.67, "RPBE": 1.12, "range": "2.00 eV, 236% of their mean size (0.21 eV without RPBE)", "signs": "differ, but only by RPBE's"}, "clean": {"rev-vdW-DF2": -1.28, "r²SCAN+rVV10": -1.46, "optB88-vdW": -1.22, "RPBE": 0.02}}, "rise_of_the_top_from_the_clean_face_eV": {"rev-vdW-DF2": 0.56, "r²SCAN+rVV10": 0.57, "optB88-vdW": 0.56, "RPBE": 1.1, "range": "0.54 eV, 77% of their mean size (0.01 eV without RPBE)", "signs": "agree"}, "rates": {"about": "By transition-state theory, at kT/h over the highest in free energy of the top and the two sides, with no tunnelling, diffusion or count of equivalent paths. Where two fragments meet, a constant is per site, and is to be multiplied by both coverages. The adsorbate's atoms vibrate harmonically on a rigid slab, with imaginary modes and those under 50 cm⁻¹ raised to that, which understates the entropy of what is loosely bound. They leave out the layer's own vibrations and the entropy of its arrangements. The products apart have no energy here, so no rise to them is counted.", "°C": [200, 300, 400], "forward": {"rev-vdW-DF2_zero_point_change_to_the_top_eV": -0.15, "rev-vdW-DF2_prefactor_over_the_top_at_300_°C_per_s": "1.9e+12", "log10_rate_constant_per_s": {"rev-vdW-DF2": [9.6, 10.1, 10.5], "r²SCAN+rVV10": [9.9, 10.3, 10.6], "optB88-vdW": [7.9, 8.7, 9.3], "RPBE": [6.5, 7.5, 8.3], "range": [3.4, 2.8, 2.3], "range_without_RPBE": [2.0, 1.6, 1.3]}}, "from_the_gas": {"about": "Of an ideal gas that is trapped at every collision, and then either leaves or takes this step, on 15 sites a nm². It assumes a free way to where the path begins, which may be a ready hole in the layer, so the real chance may be orders of magnitude lower.", "collisions_per_site_and_s_at_10_Pa": [10000.0, 9500.0, 8700.0], "log10_chance_per_collision_if_the_way_in_is_free": {"rev-vdW-DF2": [0.0, 0.0, -0.2], "r²SCAN+rVV10": [0.0, 0.0, 0.0], "optB88-vdW": [0.0, -0.1, -0.3], "RPBE": [-17.0, -14.9, -13.5], "range": [17.0, 14.9, 13.5], "range_without_RPBE": [0.0, 0.1, 0.3]}}}, "in_rev-vdW-DF2": {"apart": {"(CH3)2NNH2*": "N to 1 Mo (×2)", "H*": "H to 3 Mo"}, "along_the_path": {"before": {"eV_against_the_top_on_the_structures_mesh": -0.39, "parting_C6–H9_Å": 1.11, "bonded": "N to 1 Mo (×2)"}, "top": {"eV_against_the_top_on_the_structures_mesh": 0.0, "parting_C6–H9_Å": 1.4, "bonded": "N to 1 Mo (×2); C to 1 Mo; H to 1 Mo"}, "after": {"eV_against_the_top_on_the_structures_mesh": -0.97, "parting_C6–H9_Å": 2.46, "bonded": "N to 1 Mo (×2); C to 1 Mo; H to 3 Mo"}}, "at_the_top": {"bonds_to_the_slab_Å": {"N5–Mo(s)": [2.36], "C6–Mo(s)": [2.4], "H9–Mo(s)": [1.83], "N10–Mo(s)": [2.31]}, "own_bonds_Å": {"C1–N5": 1.48, "N5–C6": 1.47, "C6–H9": 1.4, "N5–N10": 1.46}, "bader_charge_e": -0.31, "bader_charges_e": {"C1": 0.29, "N5": -0.69, "C6": 0.09, "N10": -0.74}, "work_function_eV": {"the_layer_alone": 3.47, "with_it": 3.14}, "wavenumbers_cm-1": "1060i 127 143 188 196 260 284 326 417 475 491 561 692 772 814 949 1017 1063 1088 1116 1151 1203 1315 1369 1385 1414 1433 1528 1700 2822 2890 2961 2998 3041 3195 3345", "to_the_nearest_spectators_Å": ["H11–C(l) 2.00", "H7–H(l) 2.05", "H9–H(l) 2.16"], "structure_Å": "C1 0.00 0.00 3.30; H2 0.50 -0.26 4.25; H3 -0.10 1.09 3.19; H4 -1.00 -0.45 3.27; N5 0.76 -0.53 2.15; C6 0.90 -1.98 2.19; H7 -0.11 -2.42 2.20; H8 1.44 -2.31 3.11; H9 2.01 -2.17 1.35; N10 2.12 0.02 2.12; H11 2.01 1.02 2.32; H12 2.68 -0.42 2.88; Mo(s) 0.06 0.02 -0.04; Mo(s) 1.03 -2.59 -0.13; Mo(s) 2.88 -0.05 -0.05; C(l) 2.13 3.01 2.11; H(l) -0.07 -4.41 2.70; H(l) 3.30 -3.44 2.54"}}, "notes": ["Some of the clean face's values are from a cell of another width.", "In RPBE the reactant lies above the free molecule at this structure, so barriers and rates from that state mean little there."], "doubts": ["The barrier to getting through the layer from the gas has no estimate here, and may be what limits this step."], "run_times": ["a search for a fragment's layers with the learned potential PET-MAD (190 atoms): 2,971 s on 16 vCPUs (AMD EPYC).", "anneals by molecular dynamics, and relaxations with a learned potential, and not DFT (140 atoms): 164 s on one shared H100.", "relaxations with a learned potential, and not DFT (140 atoms): 1 s on one shared H100.", "rev-vdW-DF2 relaxation of a slab in our DFT code, 4 runs (140 atoms): 162 to 389 s each on 16 vCPUs (AMD EPYC).", "rev-vdW-DF2 single point on a slab in our DFT code, with a search for lower electronic states, 3 runs (140 to 152 atoms): 88 to 888 s each on 16 vCPUs (AMD EPYC).", "a search for a fragment's poses with the learned potential PET-MAD (112 atoms): 461 s on 16 vCPUs (AMD EPYC).", "a search for a step's saddles with the learned potential PET-MAD, 2 runs (112 to 152 atoms): 1,133 to 1,369 s each on 16 vCPUs (AMD EPYC, Intel Xeon).", "a search for a fragment's poses among spectators with the learned potential PET-MAD (152 atoms): 526 s on 16 vCPUs (AMD EPYC).", "rev-vdW-DF2 search for a saddle and its ends in our DFT code, with the learned potential PET-MAD choosing the steps (152 atoms): 2,157 s on 16 vCPUs (AMD EPYC).", "r²SCAN+rVV10 single point on a slab in our DFT code, with a search for lower electronic states, 2 runs (140 to 152 atoms): 330 to 507 s each on 16 vCPUs (AMD EPYC, Intel Xeon).", "optB88-vdW single point on a slab in our DFT code, with a search for lower electronic states, 2 runs (140 to 152 atoms): 108 to 138 s each on 16 vCPUs (AMD EPYC).", "RPBE single point on a slab in our DFT code, with a search for lower electronic states, 2 runs (140 to 152 atoms): 78 to 112 s each on 16 vCPUs (AMD EPYC).", "rev-vdW-DF2 force constants of an adsorbate by finite differences in our DFT code, 2 runs (152 atoms): 1,499 to 1,541 s each on 16 vCPUs (AMD EPYC, Intel Xeon)."]}